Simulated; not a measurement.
{"formula": "CsAu3Se2", "space_group": "P-3m1", "property": "Raman spectrum", "method": {"name": "harmonic modes at Γ, from force constants by displacements in r²SCAN+rVV10, and Born charges and Raman tensors by perturbation theory in r²SCAN, with Placzek's formula for a powder's areas at 532 nm and 300 K, off resonance", "program": "The DFT code, with our own scripts for the modes, their symmetries and their areas", "known_error": "In our tests on 40 insulators, half of 110 measured Raman lines were met within 1.4%, and nine in ten within 7%; the line of largest area was the one that is measured strongest in 8 of 10 crystals (whose spectra we took from memory), and no efficiency was set against a measured one."}, "notes": ["Strongest means of largest area. Widths aren't calculated, and a narrow line may stand taller.", "Only a few kinds of bond are examined in naming a mode's motion, so it may also stretch others.", "The values leave out spin–orbit coupling.", "The remaining notes are on the crystal's structure and ground state.", "The gap in r²SCAN+rVV10 is typically 20 to 30% too narrow, by our tests.", "With spin–orbit coupling a gap in r²SCAN+rVV10 is usually too narrow, so it needn't be nearer the real one than the gap without."], "caution": "Some of these results are doubtful; see the notes after them.", "structure": {"cell": {"a": 6.282, "c": 5.144}, "sites": [["Cs", "1a", 0, 0, 0], ["Au", "3f", 0.5, 0, 0.5], ["Se", "2d", "1/3", "2/3", 0.1796]], "relaxed_in": "r²SCAN+rVV10", "starting_structure": "a measured one from the Crystallography Open Database"}, "values": {"lines_allowed_by_symmetry": 2, "strongest_line_cm-1": 212, "strongest_line_percent_of_area": 76, "strongest_line_efficiency_1e-9_per_cm_per_sr": 1500, "total_efficiency_1e-9_per_cm_per_sr": 2000, "lines": [{"frequency_cm-1": 171, "symmetry": "Eg", "area_percent_of_strongest": 31, "kinetic_energy_and_motion": "Se 100%; stretches Au–Se"}, {"frequency_cm-1": 212, "symmetry": "A1g", "area_percent_of_strongest": 100, "kinetic_energy_and_motion": "Se 100%; stretches Au–Se"}], "optical_modes_by_where_symmetry_allows_them": {"Raman": "A1g + Eg", "infrared": "3A2u + 4Eu", "neither Raman nor infrared": "A1u"}, "mean_electronic_permittivity": 6.09}, "ground_state": {"method": "r²SCAN+rVV10", "program": "dft", "energy_above_hull_meV_per_atom": 0, "magnetic_order": "none"}, "notes_on_the_results": {"notes": ["In the vibration at 212 cm⁻¹, with the largest move of an atom taken as 0.1 Å, the first-order changes of length include +0.07 Å for Au–Se (2.45 Å long) and −0.02 Å for Cs–Se (3.74 Å long).", "With a least direct gap of only 2.16 eV in r²SCAN+rVV10, the Raman strengths are rough, and in our test a gap of 1.2 eV gave ZnO the wrong strongest line. They grow fast as a gap narrows, so any error in the gap shows in them, and a laser of 2.33 eV that is near the real gap, or above it, gives other strengths, by resonance.", "A separate calculation of its harmonic spectrum, by frozen waves, found no imaginary mode at its own wavevectors."]}, "run_times": {"this_property": ["r²SCAN+rVV10 finite-difference Γ-point phonons with their ground state (6 atoms, 150 k-points): 26 s on 16 vCPUs (AMD EPYC).", "r²SCAN DFPT permittivity and Born charges with their ground state (6 atoms, 150 k-points, further k-points of its own for the field's response): 23 s on 16 vCPUs (AMD EPYC).", "r²SCAN DFPT Raman tensors and χ⁽²⁾ with their ground state (6 atoms, 80 k-points, 252-point k-mesh for the density and further k-points of its own for the field's response): 2.2 min on 16 vCPUs (Intel Xeon).", "Together these used 48 vCPU-minutes."]}}